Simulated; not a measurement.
{"step": "HN(CH3)2* → N(CH3)2* + H*", "face": "MnP-type RhSi(011)", "about": "Part of a network of reactions for the thermal atomic layer deposition of RhSi on itself. The slab was cut from the crystal at rev-vdW-DF2's lattice (a = 5.570, b = 3.107, c = 6.393 Å), and is 7.0 Å thick, with its lowest 50% of atoms held and Si outermost. In rev-vdW-DF2 it had the lowest surface energy of 38 endings of 9 low-index faces that aren't polar, each in its smallest cell, at chemical potentials midway between those of the film's equilibria with its two neighbouring solids. In rev-vdW-DF2's tests of this slab with Cl, CO and an adatom, a finer k-mesh than the energies' moved an energy of adsorption by up to 0.02 eV (1.2%), and more held layers by 0.05 eV (3.8%), where the percentages are of those energies' mean size. The film is taken to be this form of the crystal, though it may grow in another, or be amorphous.", "method": "Plane-wave PAW DFT in our DFT code. rev-vdW-DF2 made the structures and vibrations, from starts that learned potentials proposed, and r²SCAN+rVV10, optB88-vdW and RPBE are single points on those structures. optB88-vdW is close kin to rev-vdW-DF2, so their agreement shows little, and RPBE has no dispersion, so it binds large fragments too weakly. A star marks what is adsorbed. Each fragment is alone in its cell on a clean face, where a film that grows is crowded and rough. Energies are electronic, with no zero-point energy unless they say so. The slab is Rh48Si48, with its lowest 48 atoms held, in a cell of 1.58 nm² by 25 Å, with a dipole correction. Its k-mesh is 2×2 shifted for structures and 2×2 shifted for energies, which are extrapolated from a Gaussian smearing of 0.2 eV. Each energy had a search for lower electronic states. rev-vdW-DF2's also tested for a magnet, and the other methods have spin only where it found one. Wavenumbers are with the slab held still, so by the reduced mass the stretch of a bond to one of its atoms is too low, by up to about half where that atom is much the lighter. Reactants and products are each at their lowest found, and apart, from runs that aren't among those timed here. Free molecules and solids were relaxed in rev-vdW-DF2 too, in cells and meshes of their own, and each method has one cutoff for them and the slab. Atoms count as bonded within 1.22 times the sum of their covalent radii plus 0.1 Å, and hollows of different stacking aren't told apart.", "search": "The learned potential PET-MAD began 18 scans and 40 guesses with the bonds half made, and refined the lowest, which it also tried at 24 other places. Another learned potential climbed from 32 copies of the lowest tops. DFT tried 4 of the lowest paths, and a lower one may exist. Moves between sites and conformers are taken to be faster than the step. One calculator jumped between all these structures, which is the likely cause of any warning on its trajectory's energy.", "known_errors": ["Against 15 barriers of small molecules on Ru, Rh, Ir and NiAl, derived from measurements (three are those of functionals that match molecular beams, one of them RPBE), the mean absolute error was 0.41 eV (46% of the mean size) in rev-vdW-DF2, 0.50 (55%) in r²SCAN+rVV10, 0.35 (39%) in optB88-vdW and 0.16 (18%) in RPBE. On average rev-vdW-DF2 put the 7 from the gas 0.56 eV (77%) too low, the 5 splittings on the surface 0.29 eV (31%) too low and the 3 recombinations 0.28 eV (22%) too high. In rev-vdW-DF2, 29 differences between them of over 0.2 eV (0.87 on average) were 58% off, and 86% had the right sign. So rev-vdW-DF2 missed our pass mark (0.2 eV and 25%, with differences under 50% off and 85% right in sign). RPBE met it. Trends between faces are barely tested. No measured case had a halogen, a precursor or a large ligand, or was on Mo or a silicide.", "A random 162 steps were searched again on PET-MAD alone, about three times as hard and from another seed. In rev-vdW-DF2 its top was over 0.1 eV lower (about 14% of a typical barrier) in 24, and that much higher in 11. Only 10 of the lower ones were converged saddles that lead to the products, and those were at most 0.5 eV lower.", "As a test of the program alone, VASP made r²SCAN+rVV10 single points on the same structures for 1099 steps of smaller fragments without spin. Its barriers differed from our DFT code's by a mean 0.004 eV (0.6% of their mean size), and by at most 0.03."], "outcome": "The top is a saddle that was converged on DFT's forces, with a negative curvature along its mode. DFT relaxations from its two sides gave the structures before and after it. Those could stop at 0.05 eV/Å, so either may be a shelf and no true minimum.", "top_above_the_reactants_eV": {"rev-vdW-DF2": 0.84, "r²SCAN+rVV10": 0.92, "optB88-vdW": 0.88, "RPBE": 0.91, "range": "0.08 eV, 9% of their mean size (0.08 eV without RPBE)"}, "top_above_the_free_molecule_eV": {"rev-vdW-DF2": -0.76, "r²SCAN+rVV10": -0.87, "optB88-vdW": -0.74, "RPBE": 0.1, "range": "0.97 eV, 157% of their mean size (0.13 eV without RPBE)", "signs": "differ, but only by RPBE's"}, "reaction_energy_eV": {"rev-vdW-DF2": 0.21, "r²SCAN+rVV10": 0.23, "optB88-vdW": 0.11, "RPBE": 0.12, "range": "0.12 eV, 72% of their mean size (0.12 eV without RPBE)", "signs": "agree"}, "rates": {"about": "By transition-state theory, at kT/h over the highest in free energy of the top and the two sides, with no tunnelling, diffusion or count of equivalent paths. Where two fragments meet, a constant is per site, and is to be multiplied by both coverages. The adsorbate's atoms vibrate harmonically on a rigid slab, with imaginary modes and those under 50 cm⁻¹ raised to that, which understates the entropy of what is loosely bound.", "°C": [200, 300, 400], "forward": {"rev-vdW-DF2_zero_point_change_to_the_top_eV": -0.24, "rev-vdW-DF2_prefactor_over_the_top_at_300_°C_per_s": "4.2e+12", "log10_rate_constant_per_s": {"rev-vdW-DF2": [6.1, 7.3, 8.1], "r²SCAN+rVV10": [5.2, 6.6, 7.6], "optB88-vdW": [5.7, 7.0, 7.9], "RPBE": [5.4, 6.7, 7.6], "range": [0.9, 0.7, 0.5], "range_without_RPBE": [0.9, 0.7, 0.5]}}, "backward": {"rev-vdW-DF2_zero_point_change_to_the_top_eV": -0.06, "rev-vdW-DF2_prefactor_over_the_top_at_300_°C_per_s": "2.1e+12", "log10_rate_constant_per_s": {"rev-vdW-DF2": [6.2, 7.3, 8.0], "r²SCAN+rVV10": [5.5, 6.7, 7.6], "optB88-vdW": [4.8, 6.1, 7.1], "RPBE": [4.5, 5.9, 6.9], "range": [1.7, 1.4, 1.1], "range_without_RPBE": [1.4, 1.2, 0.9]}}, "from_the_gas": {"about": "Of an ideal gas that is trapped at every collision, and then either leaves or takes this step, on 15 sites a nm².", "collisions_per_site_and_s_at_10_Pa": [12000.0, 11000.0, 10000.0], "log10_chance_per_collision": {"rev-vdW-DF2": [0.0, 0.0, 0.0], "r²SCAN+rVV10": [0.0, 0.0, 0.0], "optB88-vdW": [0.0, 0.0, 0.0], "RPBE": [-4.1, -4.0, -3.9], "range": [4.1, 4.0, 3.9], "range_without_RPBE": [0.0, 0.0, 0.0]}}}, "in_rev-vdW-DF2": {"apart": {"HN(CH3)2*": "N to 1 Si", "N(CH3)2*": "N to 1 Si", "H*": "H to 1 Si"}, "along_the_path": {"before": {"eV_against_the_top_on_the_structures_mesh": -0.84, "parting_N5–H6_Å": 1.03, "bonded": "N to 1 Si"}, "top": {"eV_against_the_top_on_the_structures_mesh": 0.0, "parting_N5–H6_Å": 1.53, "bonded": "N to 1 Si; H to 1 Rh"}, "after": {"eV_against_the_top_on_the_structures_mesh": -0.64, "parting_N5–H6_Å": 3.1, "bonded": "N to 1 Si; H to 2 Rh"}}, "at_the_top": {"bonds_to_the_slab_Å": {"N5–Si(s)": [1.84], "H6–Rh(s)": [1.78]}, "own_bonds_Å": {"C1–N5": 1.46, "N5–C7": 1.46}, "bader_charge_e": -0.4, "bader_charges_e": {"C1": 0.32, "N5": -1.28, "C7": 0.31}, "work_function_eV": {"clean": 4.84, "with_it": 4.34}, "d_band_centre_of_the_bonded_atoms_when_clean_eV": -2.06, "largest_move_of_a_slab_atom_Å": 0.18, "wavenumbers_cm-1": "908i 81 94 106 185 200 257 271 355 512 836 901 1033 1072 1091 1150 1162 1218 1382 1409 1415 1431 1432 1451 2898 2901 2955 2965 2985 2996", "structure_Å": "C1 0.00 0.00 2.78; H2 -0.95 -0.34 3.24; H3 -0.21 0.93 2.23; H4 0.73 0.21 3.58; N5 0.54 -1.00 1.87; H6 1.59 -0.39 0.94; C7 1.01 -2.22 2.54; H8 1.54 -2.85 1.82; H9 0.17 -2.79 2.95; H10 1.70 -1.94 3.36; Si(s) -0.18 -1.10 0.17; Rh(s) 1.78 0.11 -0.76"}}, "notes": ["No barrier was sought between the gas and its adsorbed state."], "run_times": ["a search for a fragment's poses with the learned potential PET-MAD (106 atoms): 434 s on 16 vCPUs (AMD EPYC).", "a search for a step's saddles with the learned potential PET-MAD (106 atoms): 531 s on 16 vCPUs (AMD EPYC).", "rev-vdW-DF2 search for a saddle and its ends in our DFT code, with the learned potential PET-MAD choosing the steps, 2 runs (106 atoms): 972 to 2,371 s each on 16 vCPUs (Intel Xeon).", "rev-vdW-DF2 relaxation of a slab in our DFT code (96 atoms): 34 s on 16 vCPUs (AMD EPYC).", "rev-vdW-DF2 single point on a slab in our DFT code, with a search for lower electronic states, 3 runs (96 to 106 atoms): 30 to 327 s each on 16 vCPUs (AMD EPYC, Intel Xeon).", "r²SCAN+rVV10 single point on a slab in our DFT code, with a search for lower electronic states, 2 runs (96 to 106 atoms): 138 to 296 s each on 16 vCPUs (AMD EPYC).", "optB88-vdW single point on a slab in our DFT code, with a search for lower electronic states, 2 runs (96 to 106 atoms): 26 to 47 s each on 16 vCPUs (AMD EPYC).", "RPBE single point on a slab in our DFT code, with a search for lower electronic states, 2 runs (96 to 106 atoms): 19 to 31 s each on 16 vCPUs (AMD EPYC).", "searches for saddles and their ends with a learned potential, and not DFT (106 atoms): 25 s on one shared H100.", "rev-vdW-DF2 force constants of an adsorbate by finite differences in our DFT code, 2 runs (106 atoms): 1,046 to 1,899 s each on 16 vCPUs (Intel Xeon)."]}